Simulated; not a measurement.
{"formula": "MnPO4", "space_group": "C2/c", "property": "magnetic ground state among collinear orders", "method": {"name": "r²SCAN+U (U = 1.7 eV on Mn)", "program": "dft", "known_error": "On oxides and halides with a U in our tests, it told rightly whether a magnet has a net moment or is an antiferromagnet in 158 of 184, missed measured ordered moments by 0.3 μB on average, and gave an order to 10 of 11 that really have none. Its competing phases and elements may have used any of our builds. Put on one zero, their energies agreed within 0.13 meV per atom in nine of ten, but about one magnetic run in fifty ended in another state."}, "notes": ["The moments are spins alone, and a site's is that within a sphere whose radius is about 0.4 of its atom's shortest bond.", "A label such as Mn1 counts that element's sites, in the structure's order.", "In our tests on oxides, the gap in r²SCAN with a U missed measured ones by 0.5 eV on average, and was about as often too wide as too narrow."], "caution": "Some of these results are doubtful; see the notes after them.", "structure": {"cell": {"a": 11.783, "b": 11.862, "c": 6.796, "beta": 118.4}, "sites": [["Mn", "4e", 0, 0.2248, 0.25], ["Mn", "8f", 0.2208, 0.3416, 0.1339], ["P", "4e", 0, 0.7973, 0.25], ["P", "8f", 0.2314, 0.3868, 0.6144], ["O", "8f", 0.0462, 0.2779, 0.9617], ["O", "8f", 0.1048, 0.1245, 0.7551], ["O", "8f", 0.1294, 0.1103, 0.3471], ["O", "8f", 0.1448, 0.3316, 0.3825], ["O", "8f", 0.1789, 0.4964, 0.1138], ["O", "8f", 0.2238, 0.3151, 0.7996]], "relaxed_in": "r²SCAN+U (U = 1.7 eV on Mn)", "starting_structure": "a calculated one from the Materials Project"}, "values": {"magnetic_order": "antiferromagnetic", "kind_of_order_is_decided_in_this_method": true, "net_moment_μB_per_formula_unit": 0.0, "site_moments_μB": {"Mn1": [3.38, -3.38], "Mn2": [3.29, -3.29], "O4": [0.03, -0.03], "O6": [0.04, -0.04]}, "list_of_orders": [{"order": "spins opposed in none of the Mn2–Mn2 pairs at 3.13 Å, all of the Mn1–Mn2 pairs at 3.35 Å and all of the Mn2–Mn2 pairs at 5.06 Å", "energy_meV_per_magnetic_atom": -1.5}, {"order": "the ground state's order (spins opposed in all of the Mn2–Mn2 pairs at 3.13 Å, all of the Mn1–Mn2 pairs at 3.35 Å and half of the Mn2–Mn2 pairs at 5.06 Å)", "energy_meV_per_magnetic_atom": -1.2}, {"order": "parallel spins", "energy_meV_per_magnetic_atom": 0}]}, "ground_state": {"method": "r²SCAN+U", "program": "dft", "energy_above_hull_meV_per_atom": 37}, "notes_on_the_results": {"notes": ["By their coarse meshes of k-points, the list's energies can be several meV off.", "The crystal lies 37 meV per atom above another structure of this formula, one built by analogy with a form of MnAsO₄, in space group P2_1/c.", "Spins are opposed in all of the Mn2–Mn2 pairs at 3.11 Å and in all of the Mn1–Mn2 pairs at 3.36 Å.", "This is the lowest state found from 20 collinear starts. The list's distances and energies, per Mn, are from rougher runs with fewer k-points, on the structure relaxed from parallel spins. With the two compared states relaxed and with the full k-points, this state lies 1.9 meV per Mn below parallel spins. The order that is lowest in the list has no final run to set against this one, so the pattern of the opposed spins is in doubt. The list leaves out further states, from +0.1 up.", "The electrons with a U may settle in several states, and this is the lowest that a search found in this cell."]}}